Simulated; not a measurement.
{"formula": "SrTaF7", "space_group": "P2_1/m", "property": "elastic stiffness", "method": {"name": "r²SCAN, from the stresses under strains of about 1% with the atoms relaxed, at 0 K", "program": "dft", "known_error": "In our tests of r²SCAN on semiconductors and insulators without moments, the bulk modulus was typically 6% from the measured one (167 crystals), and the shear modulus 4%, mostly too high (57)."}, "notes": ["The constants are the independent ones, in Voigt's notation, with x along a and y in the plane of a and b.", "The first three moduli are a polycrystal's, as Hill's means of Reuss's and Voigt's bounds, and they give the sound speeds and the Debye temperature. The hydrostatic bulk modulus is a single crystal's, in the limit of zero pressure. The minimum conductivity is Cahill's estimate of what vibrations alone would carry in the same solid fully disordered, at high temperature, and isn't the crystal's.", "An elastically stable crystal can still have unstable vibrations.", "The values leave out spin–orbit coupling.", "The remaining notes are on the crystal's structure and ground state.", "The gap of a halide in r²SCAN is typically 25 to 35% too narrow, by our tests."], "structure": {"cell": {"a": 4.875, "b": 7.218, "c": 6.718, "beta": 94.29}, "sites": [["Sr", "2e", 0.031, 0.25, 0.3169], ["Ta", "2e", 0.4644, 0.25, 0.7817], ["F", "2e", 0.1671, 0.25, 0.9542], ["F", "2e", 0.5837, 0.25, 0.5053], ["F", "2e", 0.649, 0.25, 0.0514], ["F", "4f", 0.1923, 0.0758, 0.6412], ["F", "4f", 0.3239, 0.5264, 0.2155]], "relaxed_in": "r²SCAN", "starting_structure": "a calculated one from the Materials Project"}, "values": {"bulk_modulus_GPa": 59.0, "shear_modulus_GPa": 31.2, "young_modulus_GPa": 79.7, "poisson_ratio": 0.27, "elastically_stable": true, "elastic_constants_GPa": {"C11": 86.4, "C12": 39.7, "C13": 34.2, "C22": 107, "C23": 44.2, "C33": 106, "C44": 32.8, "C55": 39.1, "C66": 28.4, "C15": -5.4, "C25": -0.8, "C35": 12.9, "C46": -5.0}, "density_g_per_cm3": 5.66, "hydrostatic_bulk_modulus_GPa": 58.5, "bulk_modulus_bounds_GPa": [58.5, 59.5], "shear_modulus_bounds_GPa": [30.4, 32.1], "universal_anisotropy_index": 0.31, "bulk_over_shear_modulus": 1.89, "young_moduli_along_x_y_z_GPa": [66.4, 79.5, 78.0], "linear_compressibilities_along_x_y_z_per_TPa": [7.42, 4.43, 5.27], "longitudinal_sound_speed_km_per_s": 4.22, "transverse_sound_speed_km_per_s": 2.35, "mean_sound_speed_km_per_s": 2.62, "debye_temperature_K": 331, "minimum_lattice_thermal_conductivity_W_per_m_K": 0.89}, "ground_state": {"method": "r²SCAN", "program": "dft", "energy_above_hull_meV_per_atom": 0, "magnetic_order": "none"}, "run_times": {"this_property": ["r²SCAN relaxation in a fixed cell for the elastic constants, 9 runs (18 atoms, 72 k-points): from 10 s to 17 s (both of those: 5 steps) on 16 vCPUs (AMD EPYC), summing to 1.9 min."]}}